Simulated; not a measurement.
{"formula": "CaHfBi2", "space_group": "R-3m", "property": "optical response and colour of a metal", "method": {"name": "r²SCAN+rVV10", "program": "dft", "known_error": "In our tests on 21 metals, its reflectance near 633 nm missed the measured one by 4 percentage points in the median, but by 19 to 28 in copper, TiN and AuAl₂, and in an earlier test by 38 in VN."}, "notes": ["The spectrum is that of independent particles, without local fields or spin–orbit coupling. The free electrons' damping isn't calculated, but taken as 0.1 eV. The transitions between bands are smeared by 0.1 eV, and their lifetimes, which would smooth peaks and dips, are left out.", "A reflectance is a flat surface's at normal incidence, and the colour is that of its mirror reflection in daylight. They and ε are means over polarisations. The film is free-standing and has that mean ε, and the sunlight is AM1.5G. The sphere is far smaller than the wavelength, and a value for a range is a mean over photon energy. The dip is the lowest clear local minimum from 390 to 750 nm, and its place is only rough.", "The lowest plasmon is taken as the first energy at which ε₁ rises through zero with an ε₂ under 2, or under 5 if that zero is sharp. The strongest peak of energy loss can lie far higher. Over 8 eV ε₁ often grazes zero, so the plasmon can be many eV wide, and another zero could have counted. Its energy hasn't been tested against measurement."], "values": {"unscreened_plasma_energy_of_free_electrons_eV": 2.51, "least_unscreened_plasma_energy_over_polarisations_eV": 2.04, "polarisation_of_plasmon_and_onset": "across c", "lowest_plasmon_eV": 14.21, "interband_onset_eV": null, "reflectance_percent": {"450 nm": 38, "550 nm": 33, "633 nm": 42, "650 nm": 45}, "permittivity_at_633_nm": {"ε1": 2.5, "ε2": 9.1}, "dip_in_reflectance": {"wavelength_nm": 560, "reflectance_percent": 33}, "interband_ε2": {"0.5 eV": 5.6, "0.75 eV": 7.8, "1 eV": 22, "1.25 eV": 23, "1.5 eV": 23, "2 eV": 8.6, "3 eV": 12, "5 eV": 8.5}, "colour_CIELAB": {"L*": 65, "a*": 7, "b*": -4, "C*": 8}, "sunlight_absorbed_by_an_opaque_piece_percent": 56, "daylight_through_a_10_nm_film_percent": 44, "width_of_hyperbolic_range_eV": 0.0, "absorption_of_a_small_sphere_in_water_um2_per_um3": {"400 to 700 nm": 14, "700 to 1350 nm": 4.6}, "mean_interband_ε2_from_800_to_2500_nm": 17}, "structure": {"cell": {"a": 4.277, "c": 22.177}, "sites": [["Ca", "3a", 0, 0, 0], ["Hf", "3b", 0, 0, 0.5], ["Bi", "6c", 0, 0, 0.2426]], "relaxed_in": "r²SCAN+rVV10", "starting_structure": "a calculated one from the Alexandria database"}, "ground_state": {"method": "r²SCAN+rVV10", "program": "dft", "energy_above_hull_meV_per_atom": 0, "magnetic_order": "none"}, "notes_on_the_results": {"notes": ["The free electrons' plasma energy is 2.51 eV (2.7 across c and 2.0 along c). The plasmon is given for light polarised across c, where the crystal conducts best. That polarisation's ε₁ first rises through zero at 0.53 eV, but with an ε₂ of 11 that is too damped to count as a plasmon. The lowest zero that is sharp, or has little loss, is the plasmon at 14.21 eV.", "Up to 8 eV, the mean ε₂ of the transitions between bands has local peaks of 23 at 1.3 eV and 15 at 3.9 eV. For light polarised across c, the ε₂ of the transitions between bands is already over 1 at 0.3 eV, the lowest energy that is looked at, so no onset is given. A clear window, in which it stays under 1 just above the plasmon, is looked for only where the plasmon lies under 5 eV.", "At 633 nm, by axis, ε is −1.5 + 8.5i across c and 11 + 10i along c. Depending on the polarisation, it reflects 44% across c and 38% along c, a contrast of 6 points.", "Between 0.5 and 5 eV, a small sphere of it in water absorbs with its most prominent peak at 2.00 eV, where its cross-section for each volume is 18 μm² per μm³ and ε is −0.58 + 7.9i for the polarisation that absorbs most. By 5 eV that cross-section has risen further, to 61. The sphere's plasmon needs ε₁ near −3.5 and a small ε₂.", "From 3.95 eV to 4.47 eV, ε₁ is negative for one polarisation and positive for another, and that is the widest of several such stretches. But to count as hyperbolic it has to be larger in size than ε₂ in both, and no such range is 0.05 eV wide. Within that stretch it comes nearest at 4.23 eV, where ε is 3.2 + 13i across c and −3.5 + 14i along c.", "The remaining notes are on the crystal's structure and ground state.", "Spin–orbit coupling takes the ground state's density of states at the Fermi level from 0.19 to 0.23 per eV per atom."]}, "run_times": {"this_property": ["r²SCAN+rVV10 single point with independent-particle optics (4 atoms, 500 k-points, 77 bands, k·p interpolation between the k-points): 28 s on 4 vCPUs (AMD EPYC)."]}}